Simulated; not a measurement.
{"formula": "CuInS2", "space_group": "Pna2_1", "property": "band gap", "method": {"name": "HSE06, without phonons or spin–orbit coupling, but for the values that name the coupling", "program": "dft", "known_error": "In our tests on 80 compounds of Cu or Ag, HSE06 missed the measured gap by 0.35 eV on average, and was usually too narrow."}, "structure": {"cell": {"a": 6.769, "b": 7.797, "c": 6.432}, "sites": [["Cu", "4a", 0.0839, 0.1255, 0], ["In", "4a", 0.0869, 0.624, 0.002], ["S", "4a", 0.0714, 0.1117, 0.6425], ["S", "4a", 0.0925, 0.6389, 0.6143]], "relaxed_in": "r²SCAN", "starting_structure": "a calculated one from the Open Quantum Materials Database"}, "values": {"band_gap_eV": 1.22, "gap_type": "direct", "valence_top_at": "Γ", "conduction_bottom_at": "Γ", "least_direct_gap_eV": 1.22, "band_gap_with_spin_orbit_eV": 1.2}, "measured": ["Measured on CuInS2 (I-42d): band gap 1.56 eV.", "Measured on CuInS2 (chalcopyrite, I-42d): band gap 1.55 eV.", "Measured on CuInS2 (chalcopyrite, I-42d): band gap 1.53 eV.", "Measured on CuInS2 (chalcopyrite, I-42d): band gap 1.54 eV.", "Measured on CuInS2 (chalcopyrite, I-42d): band gap 1.5 eV."], "ground_state": {"method": "r²SCAN", "program": "dft", "energy_above_hull_meV_per_atom": 0, "band_gap_eV": 0.4, "magnetic_order": "none"}, "notes_on_the_results": {"notes": ["The gap with spin–orbit coupling is HSE06's, less the 0.02 eV that the coupling takes from the gap in r²SCAN on this structure."]}, "run_times": {"this_property": ["HSE06 single point with band energies (16 atoms, 54 k-points, bands at 4 k-points): 38 s on 16 vCPUs (AMD EPYC).", "r²SCAN+SOC single point with band energies (16 atoms, 48 k-points, with a search for the band edges over many further k-points): 1.7 min on 16 vCPUs (AMD EPYC).", "Together these used 38 vCPU-minutes.", "Of these, the runs added for a study of the band edges with spin–orbit coupling (methods run: r²SCAN+SOC) used 28 vCPU-minutes.", "A calculation may also rest on runs that weren't added for it."]}}